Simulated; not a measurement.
{"formula": "SrGeO3", "space_group": "Pm-3m", "property": "relaxed structure and ground state", "method": {"name": "revPBE", "program": "dft", "in_general": "The crystal is relaxed with density functional theory in a plane-wave PAW code, using revPBE, a GGA functional, with spin. DFT starts from a learned potential's guess (PET-MAD or PET-OMat) where that lies near the starting structure, and from the starting structure too where the guess goes far. A few collinear magnetic orders are tried wherever a moment survives, and the relaxation keeps the starting symmetry unless such an order lowers it. All this is at 0 K, for perfectly ordered crystals, without zero-point energy, spin–orbit coupling, a Hubbard U or long-range dispersion forces."}, "structure": {"cell": {"a": 3.881}, "sites": [["Sr", "1a", 0, 0, 0], ["Ge", "1b", 0.5, 0.5, 0.5], ["O", "3c", 0, 0.5, 0.5]], "relaxed_in": "revPBE", "starting_structure": "a measured one from the Crystallography Open Database", "before_relaxation": {"space_group": "Pm-3m", "cell": {"a": 3.797}, "sites": [["Sr", "1a", 0, 0, 0], ["Ge", "1b", 0.5, 0.5, 0.5], ["O", "3c", 0, 0.5, 0.5]]}}, "values": {"volume_Å3_per_atom": 11.7, "density_g_per_cm3": 5.91, "formation_energy_eV_per_atom": -1.973, "band_gap_eV": 0.0, "magnetic_order": "none"}, "measured": ["Measured at 298 K: a = 3.797 Å (Nakatsuka et al., Journal of Mineralogical and Petrological Sciences 113, 280, 2018; COD 1551299). That crystal was made under high pressure. The relaxed volume is 6.8% larger."], "notes_on_the_results": {"notes": ["Relaxed SrGeO₃: space group Pm-3m, 5 atoms in the primitive cell, 11.70 Å³ per atom, 5.91 g/cm³", "Neighbours: Sr has 12 O at 2.74 Å [SrO₁₂ cuboctahedron]. Ge has 6 O at 1.94 Å [GeO₆ octahedron]. O has 2 Ge at 1.94 Å (180° apart) and 4 Sr at 2.74 Å. The shortest Sr–Ge distance is 3.36 Å, Sr–Sr 3.88 Å and Ge–Ge 3.88 Å.", "Formation energy: −1.973 eV per atom, from fcc Sr (space group Fm-3m, ferromagnetic in revPBE, unlike the real metal), Ge (space group Fd-3m) and O₂ molecules.", "Magnetism: no moments survive from a start with parallel spins.", "Band gap (revPBE): none, as the valence and conduction bands overlap, by at least 0.37 eV. The density of states at the Fermi level, averaged over about 0.1 eV, is 0.03 per eV per atom."]}, "run_times": {"this_calculation": ["The learned potential PET-MAD, first guess at the structure, which DFT may not use (5 atoms): 11 s on 4 vCPUs (Intel Xeon).", "revPBE single point, 4 runs (5 atoms): from 4 s (256 k-points, spin-polarised) to 5 s (500 k-points, spin-polarised, light settings) on 4 vCPUs (AMD EPYC), summing to 17 s.", "revPBE relaxation, 2 runs (5 atoms): 5 s (500 k-points, 5 steps) and 6 s (686 k-points, 4 steps) on 4 vCPUs (AMD EPYC).", "revPBE single point with band energies, 3 runs (5 atoms, 686 k-points): from 4 s (bands at 11 k-points) to 8 s (bands at 416 k-points) on 4 vCPUs (AMD EPYC), summing to 18 s.", "Together these used 3.8 vCPU-minutes."]}}